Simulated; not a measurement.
{"formula": "Ba12AgAu5", "space_group": "C2/m", "property": "electric field gradients and quadrupole couplings", "method": {"name": "r²SCAN+rVV10", "program": "dft", "known_error": "In our tests on 74 crystals, none a known magnet or with a U, 83 quadrupole couplings lay typically 10% from the measured ones, but small ones can be far off, and in four salts with nearly degenerate d orbitals Fe's Mössbauer splittings were mostly 1.6 to 3 times too large."}, "notes": ["Spin–orbit coupling is left out, which can move the gradients at and beside Au. In our tests it moved some heavy elements' by next to nothing, and Bi's in Bi₂Se₃ by over half.", "The gradients are those of the magnetic state, whose order, uneven filling of the orbitals or slight distortion can give a site a gradient or an asymmetry that the structure's symmetry forbids. An NQR line leaves out the hyperfine field of that order, which would split it."], "caution": "Some of these results are doubtful; see the notes after them.", "structure": {"cell": {"a": 8.191, "b": 14.141, "c": 15.302, "beta": 100.33}, "sites": [["Ba", "4i", 0.1268, 0, 0.3805], ["Ba", "4i", 0.299, 0, 0.8801], ["Ba", "8j", 0.1273, 0.3333, 0.382], ["Ba", "8j", 0.2109, 0.1699, 0.1202], ["Ag", "2a", 0, 0, 0], ["Au", "2d", 0, 0.5, 0.5], ["Au", "4g", 0, 0.3332, 0], ["Au", "4h", 0, 0.1661, 0.5]], "relaxed_in": "r²SCAN+rVV10", "starting_structure": "a calculated one from the Alexandria database"}, "values": {"sites": null}, "ground_state": {"method": "r²SCAN+rVV10", "program": "dft", "energy_above_hull_meV_per_atom": 28, "magnetic_order": "ferromagnetic", "kind_of_order_is_decided_in_this_method": false}, "notes_on_the_results": {"notes": ["The gradients are for atoms at rest. Vzz is the tensor's principal value of largest size, in 10²¹ V/m², and η its asymmetry. C_Q is the size of eQVzz/h, for ¹⁹⁷Au, which has spin 3/2 and Q = +547 mb (Stone, IAEA, INDC(NDS)-0833, 2021). A site's number counts its element's sites in the structure's order. None is given as a value, since a gradient at Au didn't settle.", "At Au1, Vzz = +4.82 at 55° to its shortest bond (to Ba) and η = 0.19, so ¹⁹⁷Au has C_Q = 63.8 MHz and its NQR line at 32.1 MHz.", "The gradient at Au2 didn't settle, since its Vzz of about +1.17 changes by 0.33 on a coarser mesh of k-points.", "At Au3, Vzz = +4.75 at 56° to its shortest bond (to Ba) and η = 0.08, so ¹⁹⁷Au has C_Q = 62.9 MHz and its NQR line at 31.5 MHz.", "By Löwdin's projections, Au1's d orbitals hold 9.69 electrons, and dxy + dx²−y² − (dxz + dyz)/2 − dz² is −0.01, with z along the axis of Vzz; Au3's d orbitals hold 9.69 electrons, and dxy + dx²−y² − (dxz + dyz)/2 − dz² is −0.01, with z along the axis of Vzz. These counts move charge from anions to cations, so they compare only between sites with like neighbours, and to about 0.03 electron. A positive imbalance makes Vzz more positive, but uneven p orbitals, which aren't counted, often outweigh it.", "Vzz at other sites: Ba1 +0.15 (with η = 0.82, so of unsure sign), Ba2 −0.55, Ba3 +0.20 (with η = 0.94, so of unsure sign), Ba4 −0.67, Ag +0.45.", "At another element's site that isn't called unsure, a coarser mesh of k-points may change the gradient by up to a quarter, or by 0.04 × 10²¹ V/m² where it is small.", "The remaining notes are on the crystal's structure and ground state.", "The magnetic order is undecided, since the lowest states are too close to rank with confidence. DFT often gives a metal weak moments that the real one lacks, so this one's may not be real."]}, "run_times": {"this_property": ["r²SCAN+rVV10 single point with electric field gradients (18 atoms, 252 k-points, spin-polarised, 800 eV cutoff): 14 min on 32 vCPUs (Intel Xeon).", "r²SCAN+rVV10 single point with electric field gradients (18 atoms, 108 k-points, spin-polarised, 800 eV cutoff): 14 min on 16 vCPUs (AMD EPYC).", "r²SCAN+rVV10 single point (18 atoms, 108 k-points, spin-polarised): 18 min on 16 vCPUs (Intel Xeon).", "Together these used 16 vCPU-hours."]}}